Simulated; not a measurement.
{"step": "SiH3N(CH3)2* → SiH2N(CH3)2* + H*", "covered_by": "Co*, 6 in the cell, or 5.4 a nm²", "face": "CoSi₂(111)", "about": "Part of a network of reactions for the thermal atomic layer deposition of CoSi2 on itself. The slab was cut from the crystal at rev-vdW-DF2's lattice (a = 5.349 Å), and is 10.7 Å thick, with its lowest 50% of atoms held and Si outermost. In rev-vdW-DF2 it had the lowest surface energy of 18 endings of 9 low-index faces that aren't polar, each in its smallest cell, at chemical potentials midway between those of the film's equilibria with its two neighbouring solids. In rev-vdW-DF2's tests of this slab with Cl, CO and an adatom, a finer k-mesh than the energies' moved an energy of adsorption by up to 0.02 eV (1.6%), a wider cell (where the site was the same) by 0.01 eV (1.2%), and more held layers by 0.09 eV (7.5%), where the percentages are of those energies' mean size.", "method": "Plane-wave PAW DFT in our DFT code. rev-vdW-DF2 made the structures and vibrations, from starts that learned potentials proposed, and r²SCAN+rVV10, optB88-vdW and RPBE are single points on those structures. optB88-vdW is close kin to rev-vdW-DF2, so their agreement shows little. RPBE has no dispersion, so it binds large fragments too weakly, to the slab and to each other. A star marks what is adsorbed. Energies are electronic, with no zero-point energy unless they say so. PET-MAD ran with D3 dispersion. The slab is Co36Si72, with its lowest 54 atoms held, in a cell of 1.12 nm² by 27.5 Å, with a dipole correction. Its k-mesh is 2×2 shifted for structures and 3×3 shifted for energies, which are extrapolated from a Gaussian smearing of 0.2 eV. Each energy had a search for lower electronic states. rev-vdW-DF2's also tested for a magnet, and the other methods have spin only where it found one. But r²SCAN+rVV10, which favours magnets, was tried with spin on this layer in any case. In a bond or a structure the slab's atoms are marked (s) and the layer's (l), and z is from the slab's highest atom under the layer alone. Atoms count as bonded within 1.22 times the sum of their covalent radii plus 0.1 Å, and hollows of different stacking aren't told apart. Wavenumbers are with the slab held still, so by the reduced mass the stretch of a bond to one of its atoms is too low, by up to about half where that atom is much the lighter. The layer is held still too, so the stretch of a heavy atom's bond to one of its light atoms can be several times too low. The layer serves as the surface. Its atoms stay near their places in the lowest arrangement found in which all touch the slab, and none of the slab's moves by over about 1.8 Å. Each energy is taken against that layer alone. Whatever the equation names is added to the whole layer. Whether such a layer would form, or last at a process's temperature, isn't tested here. Each reactant and product is at its lowest found, in a cell of its own with the whole layer.", "the_layer_alone_in_rev-vdW-DF2": {"copies_by_their_bonds": {"Co to 3 Co and 4 Si": 6}}, "search": "The learned potential PET-MAD began 18 scans and 40 guesses with the bonds half made, and refined the lowest. DFT tried 2 of its lowest paths, and a lower one may exist. Moves between sites are taken to be faster than the step.", "known_errors": ["Against 15 barriers of small molecules on Ru, Rh, Ir and NiAl, derived from measurements (three are those of functionals that match molecular beams, one of them RPBE), the mean absolute error was 0.41 eV (46% of the mean size) in rev-vdW-DF2, 0.50 (55%) in r²SCAN+rVV10, 0.35 (39%) in optB88-vdW and 0.16 (18%) in RPBE. On average rev-vdW-DF2 put the 7 from the gas 0.56 eV (77%) too low, the 5 splittings on the surface 0.29 eV (31%) too low and the 3 recombinations 0.28 eV (22%) too high. In rev-vdW-DF2, 29 differences between them of over 0.2 eV (0.87 on average) were 58% off, and 86% had the right sign. So rev-vdW-DF2 missed our pass mark (0.2 eV and 25%, with differences under 50% off and 85% right in sign). RPBE met it. Trends between faces are barely tested. No measured case had a halogen, a precursor or a large ligand, or was on Mo or a silicide.", "That check is of clean faces. Among spectators only two values were checked, water's binding among O on Ru and CO's barrier to burning among O on Rh (with 0.44 of a layer, against the measured 0.5), and the mean absolute error was 0.18 eV (20% of the mean size) in rev-vdW-DF2, 0.33 (37%) in r²SCAN+rVV10, 0.18 (21%) in optB88-vdW and 0.27 (30%) in RPBE. These are too few for a pass.", "A lower arrangement may exist. A fragment that is no step's reactant has seldom had such a start.", "Of 161 random states and tops on covered faces, a search twice as long from another seed found one lower by over 0.1 eV for 29 (18%), by 1.12 eV at most, and only a higher one for 25. It found one for 1 of the 2 that had none.", "In 14 random cases with no spin in the narrower cells, VASP's r²SCAN+rVV10 gave the saddles' heights over their two ends within 0.008 eV of this program's on average (1.0% of their mean size), and 0.04 eV at worst."], "outcome": "In DFT a rough band between a minimum of the reactants and one of the products showed no saddle above both, so the top is the highest minimum on it.", "top_above_the_reactants_eV": {"covered": {"rev-vdW-DF2": 0.0, "r²SCAN+rVV10": -0.01, "optB88-vdW": 0.01, "RPBE": 0.01, "range": "0.02 eV, of values near zero (0.02 eV without RPBE)"}, "clean": {"rev-vdW-DF2": 0.42, "r²SCAN+rVV10": 0.33, "optB88-vdW": 0.49, "RPBE": 0.5}}, "top_above_the_free_molecule_eV": {"covered": {"rev-vdW-DF2": -2.97, "r²SCAN+rVV10": -3.09, "optB88-vdW": -2.84, "RPBE": -1.69, "range": "1.40 eV, 53% of their mean size (0.25 eV without RPBE)", "signs": "agree"}, "clean": {"rev-vdW-DF2": -0.58, "r²SCAN+rVV10": -0.82, "optB88-vdW": -0.54, "RPBE": 0.57}}, "rise_of_the_top_from_the_clean_face_eV": {"rev-vdW-DF2": -2.39, "r²SCAN+rVV10": -2.27, "optB88-vdW": -2.3, "RPBE": -2.26, "range": "0.13 eV, 6% of their mean size (0.12 eV without RPBE)", "signs": "agree"}, "rates": {"about": "By transition-state theory, at kT/h over the highest in free energy of the top and the two sides, with no tunnelling, diffusion or count of equivalent paths. Where two fragments meet, a constant is per site, and is to be multiplied by both coverages. The adsorbate's atoms vibrate harmonically on a rigid slab, with imaginary modes and those under 50 cm⁻¹ raised to that, which understates the entropy of what is loosely bound. They leave out the layer's own vibrations and the entropy of its arrangements. The products apart have no energy here, so no rise to them is counted.", "°C": [200, 300, 400], "forward": {"rev-vdW-DF2_zero_point_change_to_the_top_eV": 0.0, "rev-vdW-DF2_prefactor_over_the_top_at_300_°C_per_s": "1.2e+13", "log10_rate_constant_per_s": {"rev-vdW-DF2": [13.0, 13.1, 13.1], "r²SCAN+rVV10": [13.0, 13.1, 13.1], "optB88-vdW": [13.0, 13.1, 13.1], "RPBE": [13.0, 13.1, 13.1], "range": [0.0, 0.0, 0.0], "range_without_RPBE": [0.0, 0.0, 0.0]}}, "from_the_gas": {"about": "Of an ideal gas that is trapped at every collision, and then either leaves or takes this step, on 15 sites a nm².", "collisions_per_site_and_s_at_10_Pa": [9300.0, 8500.0, 7800.0], "log10_chance_per_collision": {"rev-vdW-DF2": [0.0, 0.0, 0.0], "r²SCAN+rVV10": [0.0, 0.0, 0.0], "optB88-vdW": [0.0, 0.0, 0.0], "RPBE": [0.0, 0.0, 0.0], "range": [0.0, 0.0, 0.0], "range_without_RPBE": [0.0, 0.0, 0.0]}}}, "in_rev-vdW-DF2": {"apart": {"SiH3N(CH3)2*": "N to 1 Co; Si to 2 Co and 1 Si; H to 1 Co (×2)", "H*": "H to 1 Co and 1 Si"}, "along_the_path": {"before": {"eV_against_the_top_on_the_structures_mesh": 0.0, "parting_Si10–H12_Å": 1.91, "bonded": "N to 1 Co; Si to 2 Co and 1 Si; H to 1 Co (×2)"}, "top": {"eV_against_the_top_on_the_structures_mesh": 0.0, "parting_Si10–H12_Å": 1.91, "bonded": "N to 1 Co; Si to 2 Co and 1 Si; H to 1 Co (×2)"}, "after": {"eV_against_the_top_on_the_structures_mesh": -0.04, "parting_Si10–H12_Å": 2.64, "bonded": "N to 1 Co; Si to 2 Co and 1 Si; H to 1 Co (×2)"}}, "at_the_top": {"bonds_to_the_slab_Å": {"N5–Co(l)": [2.03], "Si10–Co(l)": [2.3, 2.32], "Si10–Si(s)": [2.7], "H12–Co(l)": [1.52], "H13–Co(l)": [1.53]}, "own_bonds_Å": {"C1–N5": 1.49, "N5–C6": 1.49, "N5–Si10": 1.86, "Si10–H11": 1.51, "Si10–H13": 1.86}, "bader_charge_e": 0.02, "bader_charges_e": {"C1": 0.29, "N5": -1.29, "C6": 0.29, "Si10": 1.87}, "work_function_eV": {"the_layer_alone": 4.79, "with_it": 4.36}, "wavenumbers_cm-1": "76 131 133 189 197 230 239 292 312 344 354 399 461 465 576 649 753 811 886 996 1075 1092 1140 1198 1383 1410 1419 1429 1439 1447 1842 1862 2053 2901 2906 2981 2981 3032 3033", "structure_Å": "C1 0.00 0.00 3.00; H2 -0.95 0.53 3.14; H3 0.70 0.66 2.47; H4 0.43 -0.25 3.99; N5 -0.25 -1.24 2.22; C6 -1.19 -2.07 3.01; H7 -2.13 -1.52 3.15; H8 -1.41 -3.01 2.48; H9 -0.76 -2.31 4.00; Si10 1.33 -2.15 1.80; H11 1.88 -2.46 3.16; H12 2.45 -0.60 1.86; H13 0.56 -3.83 1.87; Co(l) -1.02 -0.81 0.39; Si(s) 2.81 -3.02 -0.28; Co(l) 0.88 -3.93 0.38; Co(l) 2.63 -0.89 0.38"}}, "notes": ["SiH3N(CH3)2* is bound differently on the clean face (N to 1 Si), so the two faces' values are of unlike states.", "On the clean face, the saddle's mode hardly changes the reacting Si–H distance, so it's mainly another motion, such as a turn, a slide or an approach to the slab.", "The two faces' tops are bound in unlike ways, so their difference includes a change of path."], "doubts": ["Some of these results are doubtful; see the notes after them."], "notes_on_the_results": {"doubts": ["SiH3N(CH3)2* has a moment in r²SCAN+rVV10 that differs from rev-vdW-DF2's by over 2 μB, so that energy may include the slab's own magnetism.", "In rev-vdW-DF2 2 of 3 starts of SiH3N(CH3)2* didn't stay as they were. The lowest of those became SiH2N(CH3)2* + H*, 0.00 eV below the given state, which may be short-lived.", "On PET-MAD 68 of 112 starts of SiH3N(CH3)2* broke up, so it may split as it lands. Its state is only the lowest that stayed whole.", "H* has a moment in r²SCAN+rVV10 that differs from rev-vdW-DF2's by over 2 μB, so that energy may include the slab's own magnetism.", "The top has a moment in r²SCAN+rVV10 that differs from rev-vdW-DF2's by over 2 μB, so that energy may include the slab's own magnetism.", "The layer alone has a moment in r²SCAN+rVV10 that differs from rev-vdW-DF2's by over 2 μB, so that energy may include the slab's own magnetism.", "Another path has a saddle in rev-vdW-DF2, at +0.67 eV from this top."]}, "run_times": ["a search for a fragment's layers with the learned potential PET-MAD (134 atoms): 1,951 s on 16 vCPUs (AMD EPYC).", "anneals by molecular dynamics, and relaxations with a learned potential, and not DFT (114 atoms): 98 s on one shared H100.", "relaxations with a learned potential, and not DFT (114 atoms): 1 s on one shared H100.", "rev-vdW-DF2 relaxation of a slab in our DFT code, 4 runs (114 atoms): 121 to 277 s each on 16 vCPUs (AMD EPYC).", "rev-vdW-DF2 single point on a slab in our DFT code, with a search for lower electronic states, 3 runs (114 to 127 atoms): 68 to 691 s each on 16 vCPUs (AMD EPYC, Intel Xeon).", "a search for a fragment's poses with the learned potential PET-MAD (127 atoms): 2,843 s on 16 vCPUs (Intel Xeon).", "a search for a step's saddles with the learned potential PET-MAD (127 atoms): 1,111 s on 16 vCPUs (AMD EPYC).", "rev-vdW-DF2 search for a saddle and its ends in our DFT code, with the learned potential PET-MAD choosing the steps (127 atoms): 2,503 s on 16 vCPUs (Intel Xeon).", "r²SCAN+rVV10 single point on a slab in our DFT code, with a search for lower electronic states, 2 runs (114 to 127 atoms): 173 to 305 s each on 16 vCPUs (AMD EPYC, Intel Xeon).", "optB88-vdW single point on a slab in our DFT code, with a search for lower electronic states, 2 runs (114 to 127 atoms): 61 to 67 s each on 16 vCPUs (AMD EPYC).", "RPBE single point on a slab in our DFT code, with a search for lower electronic states, 2 runs (114 to 127 atoms): 41 to 55 s each on 16 vCPUs (AMD EPYC).", "r²SCAN+rVV10 single point on a slab in our DFT code, with a search for lower electronic states, 2 runs (114 to 127 atoms): 481 to 503 s each on 32 vCPUs (AMD EPYC, Intel Xeon).", "rev-vdW-DF2 force constants of an adsorbate by finite differences in our DFT code, 3 runs (127 atoms): 666 to 868 s each on 16 vCPUs (Intel Xeon)."]}